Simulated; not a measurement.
{"formula": "ScMgCo4", "space_group": "F-43m", "property": "magnetocrystalline anisotropy and orbital moments", "method": {"name": "r²SCAN with spin–orbit coupling, by second variation with a local stand-in for r²SCAN's exchange–correlation kernel in the spins' response", "program": "dft", "known_error": "We haven't tested its orbital moments against measurements."}, "notes": ["Orbital moments are means over a site's atoms, within atomic spheres, in second variation, and positive where parallel to the atom's spin.", "The finest k-mesh has 512 points, with 56 empty bands and a smearing of 0.1 eV.", "The remaining notes are on the crystal's structure and ground state.", "r²SCAN can give a metal moments that are too large, or that the real one lacks, and can choose the wrong order."], "structure": {"cell": {"a": 6.86}, "sites": [["Sc", "4a", 0, 0, 0], ["Mg", "4c", 0.25, 0.25, 0.25], ["Co", "16e", 0.6252, 0.6252, 0.6252]], "relaxed_in": "r²SCAN", "starting_structure": "a calculated one from the Open Quantum Materials Database"}, "values": {"anisotropy_constant_MJ_per_m3": null, "spin_magnetisation_T": 0.81, "orbital_moments_μB": {"spins along a": {"Sc": -0.012, "Co": 0.081}}}, "ground_state": {"method": "r²SCAN", "program": "dft", "energy_above_hull_meV_per_atom": 0, "magnetic_order": "ferromagnetic"}, "notes_on_the_results": {"notes": ["Spin–orbit coupling is added to the collinear state by second variation. In r²SCAN the spin moments within atomic spheres are Sc −0.42, Mg −0.10, Co 1.75 μB.", "The crystal and its order are cubic, so to second order in the coupling no direction is favoured. The fourth-order constant that is left isn't calculated. In a metal it is usually some hundredths of a MJ/m³, but can be much more where an atom has a large orbital moment."]}, "run_times": {"this_property": ["r²SCAN single point with force-theorem magnetic anisotropy (6 atoms, 8×8×8 k-mesh, spin-polarised): 39 s on 4 vCPUs (AMD EPYC)."]}}